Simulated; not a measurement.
{"formula": "CoNi3Ge2", "space_group": "P-1", "property": "relaxed structure and formation energy", "method": {"name": "r²SCAN", "program": "dft", "known_error": "On magnetic metals in our tests, it missed measured formation enthalpies by 0.08 eV per atom and volumes by 2% on average. Its competing phases and elements may have used any of our builds. Put on one zero, their energies agreed within 0.13 meV per atom in nine of ten, but about one magnetic run in fifty ended in another state."}, "notes": ["A learned potential took the relaxation's first steps, and DFT finished it. No distortion of lower symmetry was looked for, except any that an order of spins or orbitals brings, so the crystal may be unstable against one.", "The hull is built from a list of measured and predicted phases of these elements, in the same method. Most of those were relaxed by a learned potential and then loosely by DFT, which in a few left the potential's cell as it was.", "In our tests the cohesive energies of 22 transition metals missed by 0.4 eV per atom on average, and a compound carries its elements' errors in proportion.", "The states at the Fermi level are averaged over about 0.1 eV.", "A label such as Ni1 counts that element's sites, in the structure's order.", "The formation energy is relative to ferromagnetic fcc Co (lower in r²SCAN than its usual form), ferromagnetic fcc Ni and diamond Ge.", "Our list of phases has no other structure of this formula, so none was compared.", "r²SCAN puts the magnetic metals Cr, Fe and Co too low in energy beside many of their compounds, so one that has been made can seem unstable, most of all where that element is among its competing phases. In our tests, the formation energies of CoSb, Co₂P, Zr₂Co, HfCo₂, FeGe, FeSi and Cr₃Si lay about 0.1 to 0.2 eV per atom above measured ones, but those of Pt's alloys with Cr or Fe (CrPt₃, FePt, FePt₃ and Fe₃Pt) lay about as far below.", "r²SCAN can give a metal moments that are too large, or that the real one lacks, and can choose the wrong order."], "caution": "Some of these results are doubtful; see the notes after them.", "values": {"formation_energy_eV_per_atom": -0.145, "energy_above_hull_meV_per_atom": 81, "cohesive_energy_eV_per_atom": 4.55, "band_gap_eV": 0.0, "states_at_fermi_level_per_eV_per_atom": 0.37, "unenhanced_sommerfeld_coefficient_mJ_per_K2_per_mol_of_atoms": 0.88, "density_g_per_cm3": 8.79, "volume_Å3_per_atom": 11.97, "magnetic_order": "antiferromagnetic", "kind_of_order_is_decided_in_this_method": true, "net_moment_μB_per_formula_unit": 0.0, "dimensions_of_bonding": 3, "is_polar": false, "nearest_neighbours_Å": {"Ni–Ge": 2.33, "Co–Co": 2.34}, "neighbours": {"Co": "2 Co at 2.34 and 2.61 Å, 4 Ge (1 at 2.38, 2 at 2.39 and 1 at 2.42 Å) and 6 Ni at 2.50 to 2.72 Å [cuboctahedron]", "Ni1": "5 Ge at 2.34 to 2.54 Å, 2 Co at 2.61 and 2.66 Å and 4 Ni at 2.64 to 2.72 Å", "Ni2": "4 Ge (1 at 2.38, 2 at 2.39 and 1 at 2.40 Å), 6 Ni at 2.46 to 2.72 Å and 2 Co at 2.50 Å [cuboctahedron]", "Ni3": "5 Ge at 2.33 to 2.53 Å, 4 Ni at 2.60 to 2.75 Å and 2 Co at 2.65 and 2.72 Å", "Ge1": "7 Ni at 2.33 to 2.54 Å and 2 Co at 2.39 and 2.42 Å", "Ge2": "7 Ni at 2.34 to 2.53 Å and 2 Co at 2.38 and 2.39 Å"}, "shortest_distances_of_other_pairs_Å": {"Ge–Ge": 3.21}, "lowest_mixture_of_other_formulas": [{"formula": "Ni3Ge2", "space_group": "Pnma", "share_of_atoms": 0.833, "formation_energy_eV_per_atom": -0.271, "structure_is_by_analogy": true}, {"formula": "Co", "share_of_atoms": 0.167}], "energy_above_that_mixture_meV_per_atom": 81}, "structure": {"cell": {"a": 4.955, "b": 4.998, "c": 6.468, "alpha": 71.43, "beta": 71.64, "gamma": 88.39}, "sites": [["Co", "2i", 0.2376, 0.0022, 0.4971], ["Ni", "2i", 0.1351, 0.3847, 0.1528], ["Ni", "2i", 0.247, 0.4992, 0.5029], ["Ni", "2i", 0.3702, 0.1226, 0.8377], ["Ge", "2i", 0.1116, 0.8559, 0.2146], ["Ge", "2i", 0.3915, 0.6482, 0.7725]], "relaxed_in": "r²SCAN", "before_relaxation": {"source": "a calculated one from the Alexandria database", "space_group": "Ibam", "cell": {"a": 4.989, "b": 12.083, "c": 4.973}, "sites": [["Co", "4a", 0, 0, 0.25], ["Ni", "4b", 0.5, 0, 0.25], ["Ni", "8j", 0.2382, 0.3249, 0], ["Ge", "8j", 0.2399, 0.1319, 0]]}}, "notes_on_the_results": {"notes": ["The crystal's relaxation began in space group Ibam with 12 atoms in the primitive cell, and didn't keep that symmetry.", "Against the structure on which the magnetic orders were first compared, the lowest one's relaxation strains the crystal by up to 7.2% and shifts atoms by up to 0.29 Å."]}, "run_times": {"relaxation_and_ground_state": ["The learned potential PET-OMat, first guess at the structure, which DFT may not use (12 atoms): 9 s on 4 vCPUs (AMD EPYC).", "r²SCAN single point, 6 runs (12 atoms): from 19 s (200 k-points, light settings) to 47 s (256 k-points, spin-polarised, light settings) on 4 vCPUs (Intel Xeon), summing to 3.9 min.", "r²SCAN single point, 12 runs (spin-polarised): from 21 s (12 atoms, 576 k-points) to 2.2 min (24 atoms, 375 k-points) on 16 vCPUs, summing to 11 min.", "r²SCAN relaxation, 7 runs: from 17 s (12 atoms, 256 k-points, spin-polarised, 8 steps) to 7.8 min (24 atoms, 144 k-points, spin-polarised, 12 steps) on 16 vCPUs, summing to 23 min.", "r²SCAN single point, with its SCF unconverged (12 atoms, 200 k-points, spin-polarised, light settings): 15 min on 4 vCPUs (Intel Xeon).", "r²SCAN single point, 2 runs (spin-polarised, light settings): 32 s (24 atoms, 100 k-points) and 88 s (12 atoms, 200 k-points) on 16 vCPUs (AMD EPYC).", "r²SCAN relaxation, 2 runs (24 atoms, 128 k-points, spin-polarised, 8 steps): 6.5 to 9.7 min each on 16 vCPUs (Intel Xeon).", "r²SCAN single point with band energies, 2 runs (24 atoms, 288 k-points, spin-polarised): 96 s (bands at 205 k-points) and 4.5 min (bands at 204 k-points) on 16 vCPUs.", "Together these used 17 vCPU-hours."]}}